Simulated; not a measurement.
{"formula": "RhIrZn4Ge2", "space_group": "P-6m2", "property": "relaxed structure and formation energy", "method": {"name": "r²SCAN", "program": "dft", "known_error": "On alloys and other crystals with few anions or none in our tests, it missed measured formation enthalpies by 0.05 eV per atom and volumes by 1.5% on average. Its competing phases and elements may have used any of our builds. Put on one zero, their energies agreed within 0.13 meV per atom in nine of ten, but about one magnetic run in fifty ended in another state."}, "notes": ["A learned potential took the relaxation's first steps, and DFT finished it. No distortion of lower symmetry was looked for, except any that an order of spins or orbitals brings, so the crystal may be unstable against one.", "The values with spin–orbit coupling rest on a further run, with no atom moved. All the others leave it out.", "The hull is built from a list of measured and predicted phases of these elements, in the same method. Most of those were relaxed by a learned potential and then loosely by DFT, which in a few left the potential's cell as it was.", "In our tests the cohesive energies of 22 transition metals missed by 0.4 eV per atom on average, and a compound carries its elements' errors in proportion.", "The states at the Fermi level are averaged over about 0.1 eV.", "A label such as Zn1 counts that element's sites, in the structure's order.", "The formation energy is relative to fcc Rh, fcc Ir, hcp Zn and diamond Ge.", "Our list of phases has no other structure of this formula, so none was compared."], "structure": {"cell": {"a": 4.144, "c": 8.225}, "sites": [["Rh", "1a", 0, 0, 0], ["Ir", "1d", "1/3", "2/3", 0.5], ["Zn", "2g", 0, 0, 0.319], ["Zn", "2h", "1/3", "2/3", 0.1777], ["Ge", "1e", "2/3", "1/3", 0], ["Ge", "1f", "2/3", "1/3", 0.5]], "relaxed_in": "r²SCAN", "before_relaxation": {"source": "a calculated one from the Open Quantum Materials Database", "space_group": "P-6m2", "cell": {"a": 4.188, "c": 8.317}, "sites": [["Rh", "1a", 0, 0, 0], ["Ir", "1d", "1/3", "2/3", 0.5], ["Zn", "2g", 0, 0, 0.3188], ["Zn", "2h", "1/3", "2/3", 0.1783], ["Ge", "1e", "2/3", "1/3", 0], ["Ge", "1f", "2/3", "1/3", 0.5]]}}, "values": {"formation_energy_eV_per_atom": -0.298, "energy_above_hull_meV_per_atom": 15, "cohesive_energy_eV_per_atom": 3.57, "band_gap_eV": 0.0, "states_at_fermi_level_per_eV_per_atom": 0.18, "unenhanced_sommerfeld_coefficient_mJ_per_K2_per_mol_of_atoms": 0.42, "density_g_per_cm3": 9.53, "volume_Å3_per_atom": 15.29, "magnetic_order": "none", "formation_energy_with_spin_orbit_eV_per_atom": -0.291, "band_gap_with_spin_orbit_eV": 0.0, "states_at_fermi_level_with_spin_orbit_per_eV_per_atom": 0.18, "dimensions_of_bonding": 3, "is_polar": false, "nearest_neighbours_Å": {"Ir–Ge": 2.39, "Rh–Ge": 2.39, "Rh–Zn": 2.62, "Ir–Zn": 2.65}, "neighbours": {"Rh": "3 Ge at 2.39 Å and 8 Zn (2 at 2.62 and 6 at 2.80 Å)", "Ir": "3 Ge at 2.39 Å and 8 Zn (2 at 2.65 and 6 at 2.82 Å)", "Zn1": "1 Rh at 2.62 Å, 4 Zn (3 at 2.66 and 1 at 2.98 Å), 3 Ge at 2.82 Å and 3 Ir at 2.82 Å", "Zn2": "1 Ir at 2.65 Å, 4 Zn (3 at 2.66 and 1 at 2.92 Å), 3 Rh at 2.80 Å and 3 Ge at 2.80 Å", "Ge1": "3 Rh at 2.39 Å and 6 Zn at 2.80 Å", "Ge2": "3 Ir at 2.39 Å and 6 Zn at 2.82 Å"}, "lowest_mixture_of_other_formulas": [{"formula": "IrZn2Ge", "space_group": "P6_3/mmc", "share_of_atoms": 0.5, "formation_energy_eV_per_atom": -0.276, "structure_is_from": "Alexandria"}, {"formula": "RhZn3", "space_group": "I4/mmm", "share_of_atoms": 0.333, "formation_energy_eV_per_atom": -0.386, "structure_is_from": "Alexandria"}, {"formula": "RhGe", "space_group": "Pnma", "share_of_atoms": 0.083, "formation_energy_eV_per_atom": -0.558, "structure_is_from": "the Materials Project"}, {"formula": "Ge", "share_of_atoms": 0.083}], "energy_above_that_mixture_meV_per_atom": 15}, "notes_on_the_results": {"notes": ["No lower state came from starting with parallel or opposed spins."]}, "run_times": {"relaxation_and_ground_state": ["The learned potential PET-MAD, first guess at the structure, which DFT may not use (8 atoms): 8 s on 4 vCPUs (AMD EPYC).", "r²SCAN single point, 10 runs: from 10 s (8 atoms, 405 k-points, light settings) to 41 s (16 atoms, 243 k-points, spin-polarised, light settings) on 4 vCPUs (AMD EPYC), summing to 2.8 min.", "r²SCAN single point, 2 runs (16 atoms, spin-polarised, light settings): 20 s (250 k-points) and 25 s (300 k-points) on 16 vCPUs (AMD EPYC).", "r²SCAN relaxation (8 atoms, 405 k-points, 6 steps): 19 s on 4 vCPUs (AMD EPYC).", "r²SCAN single point with band energies (8 atoms, 500 k-points, bands at 158 k-points): 25 s on 4 vCPUs (AMD EPYC).", "r²SCAN single point with density of states (8 atoms, 196 k-points, 1,568-point k-mesh for the density of states): 20 s on 4 vCPUs (AMD EPYC).", "r²SCAN+SOC single point with density of states (8 atoms, 196 k-points, 1,568-point k-mesh for the density of states): 19 s on 16 vCPUs (AMD EPYC).", "Together these used 33 vCPU-minutes."]}}